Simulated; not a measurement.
{"formula": "TlEuS2", "space_group": "R-3m", "property": "vacancy", "of": {"defect": "Tl vacancy", "charge": 0}, "method": {"name": "r²SCAN+rVV10 supercell, relaxed in a fixed cell", "program": "dft", "known_error": "In 25 pure metals the vacancy's energy was 0.3 eV from the measured one on average and up to 1.1 eV off; no alloy or metallic compound was checked, and of magnetic compounds only two oxides, whose O vacancies were 0.3 and 0.9 eV too high."}, "notes": ["It is in an antiferromagnetic supercell of 56 atoms that repeats every 11.0 Å.", "Without a U, a semilocal functional misjudges the 4f shell of Eu. So a vacancy that changes the number of 4f electrons may be 1 eV or more off, and in an oxide one that adds to them is probably too cheap.", "In the compound the chemical potential of Tl is at most its element's, and wherever it is lower, the vacancy costs less by as much.", "The values leave out spin–orbit coupling.", "The remaining notes are on the crystal's structure and ground state.", "r²SCAN can make the volume of a compound of divalent Eu 5% too small. It also binds trivalent Eu too weakly, by about 0.6 eV for each Eu atom beyond its usual error, in our test against measurement."], "caution": "The crystal's structure or ground state is in some doubt; see the notes after the results.", "values": {"formation_energy_with_its_atom_put_in_its_element_eV": 2.0, "the_same_with_no_atom_moved_eV": 2.11, "element_as": "hcp Tl (space group P6_3/mmc)", "change_of_net_moment_muB": 0.0}, "structure": {"cell": {"a": 4.145, "c": 21.399}, "sites": [["Tl", "3a", 0, 0, 0], ["Eu", "3b", 0, 0, 0.5], ["S", "6c", 0, 0, 0.2362]], "relaxed_in": "r²SCAN+rVV10", "starting_structure": "a calculated one from the Materials Project"}, "ground_state": {"method": "r²SCAN+rVV10", "program": "dft", "energy_above_hull_meV_per_atom": 34, "magnetic_order": "antiferromagnetic"}, "notes_on_the_results": {"notes": ["Relaxing moves the nearest atoms: 6 S by 0.04 Å outwards.", "A learned potential (PET-OMat) gave DFT its first guess. It also pushed the atoms around this vacancy to look for other minima, and the lowest that it reached in that way led DFT to a higher form. Also relaxed: the same site from a pushed guess, 0.62 eV higher (its largest move is S's 1.16 Å and its shortest new contact is S–S at 2.10 Å). That comparison is only on the relaxation's coarser k-points.", "The remaining notes are on the crystal's structure and ground state.", "Its Eu has a moment of about 6 μB, which marks it as trivalent, or nearly so. The real trivalent ion has no moment in its ground state, since its orbital moment, which is left out here, cancels its spin. r²SCAN+rVV10 also puts its one empty majority-spin 4f level at or just above the Fermi level, which closes any real gap or makes it far too narrow.", "r²SCAN puts europium's filled 4f states too high, which often closes a gap. In that functional the crystal's electrons nearly fill whole bands, so the real one may well be a semiconductor.", "r²SCAN+rVV10 can choose the wrong magnetic order in a metal."]}, "run_times": {"this_property": ["The learned potential PET-OMat, relaxations of a supercell with a vacancy (55 atoms, 1 defect position): 31 s on 16 vCPUs (Intel Xeon).", "r²SCAN+rVV10 relaxation in a fixed cell, 3 runs (12 k-points, spin-polarised): from 80 s (55 atoms, 3 steps) to 2.4 min (56 atoms, 4 steps) on 16 vCPUs (AMD EPYC), summing to 5.9 min.", "r²SCAN+rVV10 single point, 3 runs (spin-polarised): from 9 s (8 atoms, 84 k-points) to 83 s (8 atoms, 840 k-points) on 16 vCPUs (AMD EPYC), summing to 2.5 min.", "r²SCAN+rVV10 single point (55 atoms, 120 k-points, spin-polarised): 4.9 min on 32 vCPUs (AMD EPYC).", "Together these used 5.0 vCPU-hours.", "Its runs, timed or not, include those on the perfect crystal, but not any shared ones behind its element's energy."]}}